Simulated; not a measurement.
{"formula": "VNi2Zn", "space_group": "Fm-3m", "property": "magnetic moments under pressure", "method": {"name": "r²SCAN, from cells of slightly less and more volume with the shape and atoms relaxed, at 0 K", "program": "dft", "known_error": "In our tests of r²SCAN on three strongly magnetic metals, the net moment's fall with pressure was within 12% of the measured one in two of them, but three times too small in YFe₂, and in 29 crystals whose d ln m/d ln V was 1 or more, another meta-GGA found no magnetic order in half, and typically differed by a factor of two in the rest."}, "notes": ["The remaining notes are on the crystal's structure and ground state.", "r²SCAN can give a metal moments that are too large, or that the real one lacks, and can choose the wrong order."], "caution": "Some of these results are doubtful; see the notes after them.", "values": {"log_moment_slope_with_log_volume": 2.4, "hydrostatic_bulk_modulus_GPa": 192}, "structure": {"cell": {"a": 5.722}, "sites": [["V", "4a", 0, 0, 0], ["Ni", "8c", 0.25, 0.25, 0.25], ["Zn", "4b", 0.5, 0.5, 0.5]], "relaxed_in": "r²SCAN", "starting_structure": "a calculated one from the Alexandria database"}, "ground_state": {"method": "r²SCAN", "program": "dft", "energy_above_hull_meV_per_atom": 50, "magnetic_order": "ferromagnetic"}, "notes_on_the_results": {"notes": ["With 2% less and more volume (steps of 0.02 in ln V), and the shape and atoms relaxed, in the same magnetic order, the pressure changes by +4.02 and −3.64 GPa, which is a bulk modulus of 192 GPa.", "The integral of the spin density's size, which is 0.33 μB per atom, changes by −4.67% when squeezed and by +4.93% when stretched, so d ln m/d ln V is 2.40. The net moment changes by −0.052 and +0.054 μB per formula unit.", "In this method a strain lowers the structure's energy, so it is mechanically unstable, and these results are for it with its symmetry kept.", "The remaining notes are on the crystal's structure and ground state.", "Another structure of this formula, one from Alexandria in space group P4/mmm, lies 45 meV per atom below the crystal."]}, "run_times": {"this_property": ["r²SCAN relaxation in a fixed cell, 3 runs (4 atoms, 17×17×17 k-mesh, spin-polarised, 1 step): 6 to 9 s each on 16 vCPUs (Intel Xeon), summing to 23 s."]}}